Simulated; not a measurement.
{"title": "Selective deposition: the packing of a layer of PhSH [benzenethiol] on bare Cu(111)", "series": [{"series": "Selective deposition: a layer of PhSH [benzenethiol] on each surface", "what_changes": "the surface"}, {"series": "Selective deposition: a layer of each inhibitor on bare Cu(111)", "what_changes": "the inhibitor"}], "layer": "a layer of C₆H₅S from PhSH, held by S–Cu bonds", "equation": "PhSH → C₆H₅S* + ½ H₂", "notation": "A star marks what is bound to the surface.", "method": {"slab": "The slab was cut from the bulk crystal, with 4 atomic layers. The lowest 2 are held at the bulk's places. Its pattern was then repeated in a wider cell. For this record DFT relaxed all but the 54 held atoms of the slab's 108 (Cu₁₀₈), in a periodic cell of 13.08 by 13.08 Å at 120° (1.48 nm²) that is 25 Å high.", "dft": "Plane-wave PAW DFT, with a cutoff of 510 eV (around which the plane waves fade out), a 2×2 mesh of k-points shifted from Γ by 0.5 and 0.5 of a step, Gaussian smearing of 0.2 eV and a dipole correction. Each gas is one molecule in a box, at the same cutoff. Structures were converged on r²SCAN+rVV10's own forces, nearly always to 0.04 eV/Å, and to 0.1 unless a doubt says otherwise, by our optimiser, in which a learned potential only chooses the next point. Each energy is then a single point with a search for lower electronic states, magnetic ones included. The values in optB88-vdW, rev-vdW-DF2 and RPBE are such single points on r²SCAN+rVV10's structures, and not those methods' own minima or saddles. RPBE has no dispersion term, so can put a state that dispersion binds, as it does a large adsorbed molecule, far too high.", "form": "Its form is the product of a first reaction on the clean face: scission of its S–H bond. Our rule on r²SCAN+rVV10's rates picked it as the likeliest to last, of the forms that were calculated. The hydrogen that it leaves on the face is taken to go as H₂, with no barrier calculated. The fragment may well go on to lose more, which this layer leaves out.", "search": "Molecules were added one at a time, from 885 starts in all, which the potential PET-MAD (PET-MAD-S 1.6, learned from r²SCAN without spin), with D3(BJ) added, relaxed and ranked. The molecules could change their sites, and evenly spaced starts were tried too. The best were also annealed from 450 K with a second learned potential. At each listed coverage DFT took a few steps from the best few of each search, and relaxed the lowest. A lower packing may exist."}, "known_errors": ["This method's transition states missed our check against measurements: r²SCAN+rVV10 put 18 of 19, mostly of small molecules on silicon and metals, lower against the gas than experiments do, and was off by 0.38 eV on average (76% of their mean size, or 3.7 decades in a rate at 250 °C), and rev-vdW-DF2 by 0.30 eV (59%). A second check judged r²SCAN+rVV10's mean errors by pass marks that we fixed beforehand. Its measurements are mostly of small molecules, and its desorptions mostly of weakly bound ones, near 200 K. The 55 free-energy barriers to desorption from metals were 22% off, mostly too high, which passes, but is no better than guessing one value for all (rev-vdW-DF2 was 30% off, mostly too low, and misses). Without Au and Ag r²SCAN+rVV10's error is 32%, which would miss. The 31 on bare oxides and graphite were 18% off, which passes (rev-vdW-DF2 was 29% off, and misses). The 20 prefactors of desorption were 1.5 decades off, mostly too high, which only just passes, but is no better than guessing one value for all. The 16 free-energy barriers to a first reaction on metals were 26% off, mostly too low, which misses (rev-vdW-DF2 was 26% off, mostly too low, and misses). The 14 free-energy barriers to a layer's decomposition on metals were 51% off, mostly too high, which misses, and is no better than guessing one value for all (rev-vdW-DF2 was 50% off, and misses). The worst was four times too high, in a perfect layer that left its fragments no free site, and 3 more layers gave no value. The 10 chances that a precursor reacts at a collision were 4.2 decades off, too high in 8, which misses, and is no better than guessing one value for all (rev-vdW-DF2 was 4.0 decades off, too high in 8, and misses). About half of those references are our estimates from the dose that saturates a face, whereas the calculation is for its best site. The 12 chances that H₂ or CH₄ reacts at a collision with a metal were 1.6 decades off, too high in 12, which passes (rev-vdW-DF2 was 1.0 decades off, too high in 10, and passes). The 43 full layers' densities were 27% off, which misses. On metals the outcome was right for 42 of 43 molecules that react on heating, and 18 of 27 that leave whole, which misses. Another 5 of its slowest cases hadn't ended. No rate was checked for a precursor of Mo, Ru or Hf, on a native oxide, or for any precursor on a layer.", "Of 30 random early layers that were searched again, twice as hard and from another seed, 28 (nine on conductors) were compared in r²SCAN+rVV10, as the other two had since been given another form. The full layer's count changed in 10 (36%), by one molecule in seven and by two in three, so its density is rough. At the same coverage the mean energy of adding moved by 0.05 eV on average (4% of its mean size), either way. The first molecule's moved by over 0.1 eV in five, and by 0.69 eV (32%) at most.", "Every molecule takes one form, that of the first on the clean face, and counts only if it lies about as close to the face as that. Later reactions, such as further bonds to the face or cross-links, are left out, as are the barriers to adding each molecule. The cell holds a whole number of molecules, so the density comes in steps of 0.67 per nm². A real layer has disorder and gaps that so small a cell can't show.", "Energies are electronic ones, extrapolated to no smearing, with no zero-point, thermal or entropy terms and no spin–orbit coupling. They hold for this slab and coverage, and the slab's size wasn't varied for this case.", "These are calculated steps on ideal slabs, and no forecast of whether or where a film grows, even where the methods agree. A rule that we built on such steps called 22 of 50 published cases of selective deposition rightly (44%), where always saying “no selectivity” gets 25."], "coverages": {"about": "An energy of adding is the equation's, for each molecule that was added since the row before, and is negative where that is favourable. Heights are those of each molecule's top atom above the clean face's four highest heavy atoms. The hidden share and the widest opening (a circle's diameter) are of the molecules' van der Waals spheres, seen from straight above. The spacing is the mean distance to the nearest molecule's foot. Charges are Bader's, for each molecule's largest fragment. All but the energies are r²SCAN+rVV10's.", "in_order": [{"molecules": 0, "per_nm2": 0.0, "dipole_e_Å": 0.01, "work_function_eV": 4.94}, {"molecules": 1, "per_nm2": 0.7, "energy_of_adding_eV": {"r²SCAN+rVV10": -1.88, "rev-vdW-DF2": -1.42, "optB88-vdW": -1.44, "RPBE": 0.14}, "bonds_to_the_face": {"S–Cu": {"for_each_molecule": 3.0, "mean_Å": 2.42}, "C–Cu": {"for_each_molecule": 1.0, "mean_Å": 2.29}}, "heights_Å": [3.2], "spacing_Å": 13.1, "hidden_share": 0.27, "widest_opening_Å": 7.7, "charge_e": -0.4, "dipole_e_Å": 0.46, "work_function_eV": 4.39}, {"molecules": 2, "per_nm2": 1.3, "bonds_to_the_face": {"S–Cu": {"for_each_molecule": 2.0, "mean_Å": 2.3}, "C–Cu": {"for_each_molecule": 1.0, "mean_Å": 2.36}}, "heights_Å": [3.3, 3.3], "spacing_Å": 7.5, "hidden_share": 0.54, "widest_opening_Å": 7.3, "charge_e": -0.43, "dipole_e_Å": 0.69, "work_function_eV": 4.13}, {"molecules": 3, "per_nm2": 2.0, "bonds_to_the_face": {"S–Cu": {"for_each_molecule": 2.0, "mean_Å": 2.3}, "C–Cu": {"for_each_molecule": 0.3, "mean_Å": 2.38}}, "heights_Å": [3.3, 3.5, 3.6], "spacing_Å": 6.2, "hidden_share": 0.81, "widest_opening_Å": 1.9, "charge_e": -0.45, "dipole_e_Å": 0.8, "work_function_eV": 4.0}, {"molecules": 4, "per_nm2": 2.7, "bonds_to_the_face": {"S–Cu": {"for_each_molecule": 2.2, "mean_Å": 2.32}}, "heights_Å": [3.9, 4.0, 4.2, 5.4], "spacing_Å": 5.6, "hidden_share": 0.95, "widest_opening_Å": 0.9, "charge_e": -0.43, "dipole_e_Å": 0.8, "work_function_eV": 3.97}, {"molecules": 5, "per_nm2": 3.4, "bonds_to_the_face": {"S–Cu": {"for_each_molecule": 2.8, "mean_Å": 2.37}, "C–Cu": {"for_each_molecule": 0.2, "mean_Å": 2.34}}, "heights_Å": [3.1, 4.0, 6.3, 6.6, 6.9], "spacing_Å": 4.7, "hidden_share": 0.96, "widest_opening_Å": 1.0, "charge_e": -0.44, "dipole_e_Å": 1.04, "work_function_eV": 3.68}, {"molecules": 6, "per_nm2": 4.0, "bonds_to_the_face": {"S–Cu": {"for_each_molecule": 2.8, "mean_Å": 2.33}}, "heights_Å": [3.3, 5.8, 6.6, 6.6, 6.7, 6.8], "spacing_Å": 3.9, "hidden_share": 0.99, "widest_opening_Å": 0.8, "charge_e": -0.43, "dipole_e_Å": 1.13, "work_function_eV": 3.57}, {"molecules": 7, "per_nm2": 4.7, "bonds_to_the_face": {"S–Cu": {"for_each_molecule": 3.0, "mean_Å": 2.3}}, "heights_Å": [6.6, 6.7, 6.7, 6.9, 7.0, 7.0, 7.2], "spacing_Å": 3.9, "hidden_share": 0.97, "widest_opening_Å": 1.0, "charge_e": -0.43, "dipole_e_Å": 1.29, "work_function_eV": 3.36}, {"molecules": 8, "per_nm2": 5.4, "is": "the full layer", "bonds_to_the_face": {"S–Cu": {"for_each_molecule": 3.0, "mean_Å": 2.31}}, "heights_Å": [6.7, 6.8, 6.8, 6.9, 6.9, 7.0, 7.2, 7.2], "spacing_Å": 3.9, "hidden_share": 1.0, "widest_opening_Å": 0.1, "charge_e": -0.42, "dipole_e_Å": 1.35, "work_function_eV": 3.28}, {"molecules": 9, "per_nm2": 6.1, "is": "one more than the full layer", "bonds_to_the_face": {"S–Cu": {"for_each_molecule": 3.0, "mean_Å": 2.29}}, "heights_Å": [6.9, 7.0, 7.1, 7.2, 7.2, 7.2, 7.3, 7.3, 7.3], "spacing_Å": 3.8, "hidden_share": 1.0, "widest_opening_Å": 0.5, "charge_e": -0.44, "dipole_e_Å": 1.48, "work_function_eV": 3.12}]}, "full_layer": {"criterion": "By our own criterion the layer is full once further molecules would each gain over 1.2 eV less than the first, on average. That is, roughly and within bounds of our own, how much more weakly a molecule could bind and still be taken up and stay at 200 °C.", "molecules": 8, "per_nm2": 5.4, "count_by_each_method_among_the_listed_coverages": {"r²SCAN+rVV10": 8, "rev-vdW-DF2": 8, "optB88-vdW": 8, "RPBE": 7}}, "values": [{"quantity": "the energy of adding the first molecule", "eV": {"r²SCAN+rVV10": -1.88, "rev-vdW-DF2": -1.42, "optB88-vdW": -1.44, "RPBE": 0.14}, "agreement": "The slab's 3 methods with dispersion agree on the sign, and span 0.46 eV, or 24% of r²SCAN+rVV10's value. RPBE, without dispersion, has the opposite sign to r²SCAN+rVV10."}, {"quantity": "the mean energy of adding a molecule, up to the full layer", "eV": {"r²SCAN+rVV10": -1.5, "rev-vdW-DF2": -1.16, "optB88-vdW": -1.28, "RPBE": 0.44}, "agreement": "The slab's 3 methods with dispersion agree on the sign, and span 0.34 eV, or 23% of r²SCAN+rVV10's value. RPBE, without dispersion, has the opposite sign to r²SCAN+rVV10."}], "notes": ["On a 3×3 mesh of k-points, r²SCAN+rVV10 moves the first molecule's energy by -0.01 eV (0%).", "On a 3×3 mesh of k-points, r²SCAN+rVV10 moves the full layer's mean energy by -0.01 eV (1%)."], "structure": {"about": "The full layer as r²SCAN+rVV10 relaxed it, in Å, without the hydrogens on carbon. The vacuum lies along +z.", "cell_in_the_plane": [[13.08, 0.0], [-6.54, 11.33]], "molecules": ["S 8.01 3.86 13.80; C 7.85 3.57 15.54; C 7.41 2.33 16.00; C 7.32 2.11 17.37; C 7.67 3.11 18.27; C 8.11 4.34 17.80; C 8.20 4.58 16.44", "S 4.35 12.58 13.82; C 4.43 12.17 15.54; C 4.88 10.91 15.95; C 4.97 10.64 17.30; C 4.62 11.60 18.25; C 4.15 12.84 17.83; C 4.06 13.13 16.48", "S 1.47 4.93 13.92; C 1.36 4.08 15.48; C 0.82 2.79 15.58; C 0.68 2.21 16.83; C 1.06 2.89 17.98; C 1.61 4.16 17.87; C 1.77 4.75 16.62", "S 1.43 10.08 13.84; C 1.29 9.47 15.50; C 0.76 8.21 15.76; C 0.63 7.78 17.07; C 1.02 8.60 18.12; C 1.56 9.85 17.86; C 1.69 10.29 16.55", "S 4.27 7.56 13.89; C 4.40 6.79 15.48; C 4.93 5.52 15.64; C 5.08 4.99 16.91; C 4.71 5.73 18.03; C 4.16 7.00 17.87; C 3.99 7.53 16.59", "S 4.29 2.27 13.98; C 4.35 1.30 15.48; C 4.86 0.00 15.53; C 5.01 -0.63 16.76; C 4.65 0.02 17.93; C 4.11 1.30 17.88; C 3.95 1.93 16.65", "S -2.79 7.46 13.93; C -2.36 6.73 15.50; C -1.77 5.47 15.62; C -1.53 4.95 16.88; C -1.87 5.67 18.02; C -2.44 6.93 17.90; C -2.68 7.46 16.64", "S 1.50 -0.45 14.02; C 1.41 -1.47 15.47; C 1.81 -0.88 16.67; C 1.64 -1.56 17.88; C 1.08 -2.82 17.89; C 0.70 -3.42 16.70; C 0.86 -2.75 15.49"], "atoms_of_the_face_that_they_are_bonded_to": "Cu -1.40 2.55 12.14; Cu 0.72 3.75 12.16; Cu 2.95 4.98 12.17; Cu 0.71 1.24 12.11; Cu 2.86 2.46 12.18; Cu 5.10 3.77 12.12; Cu 7.19 5.10 12.13; Cu -5.83 10.02 12.14; Cu 2.94 -0.05 12.21; Cu 5.07 1.22 12.16; Cu 7.24 2.49 12.17; Cu 9.54 3.75 12.14; Cu -3.66 8.82 12.13; Cu 7.18 0.02 12.12; Cu 9.38 1.21 12.12; Cu -3.64 6.25 12.20; Cu -1.43 7.53 12.16; Cu 0.70 8.77 12.16; Cu 2.96 10.02 12.14; Cu 11.64 -0.04 12.15; Cu 0.68 6.29 12.14; Cu 2.84 7.50 12.12; Cu 5.14 8.80 12.12; Cu 5.07 6.29 12.18"}, "run_times": ["search for a layer's packing with the learned potential PET-MAD and D3(BJ), 9 runs (120 to 216 atoms): 317 to 1,040 s each on 32 vCPUs (AMD EPYC, Intel Xeon).", "r²SCAN+rVV10 relaxation, with the learned potential PET-MAD choosing the steps, 3 runs (108 to 192 atoms): 65 to 493 s each on 16 vCPUs (AMD EPYC, Intel Xeon).", "r²SCAN+rVV10 single point, with a search for lower electronic states, 12 runs (108 to 216 atoms): 774 to 3,782 s each on 16 vCPUs (AMD EPYC, Intel Xeon).", "anneals by molecular dynamics, and relaxations with a learned potential, and not DFT, 9 runs (120 to 216 atoms): 58 to 194 s each on one shared H100.", "r²SCAN+rVV10 start of a relaxation, with the learned potential PET-MAD choosing the steps, 45 runs (120 to 216 atoms): 112 to 1,310 s each on 16 vCPUs (AMD EPYC, Intel Xeon).", "r²SCAN+rVV10 relaxation of a molecule in the DFT code, with the learned potential PET-MAD choosing the steps, 2 runs (2 to 13 atoms): 13 to 22 s each on 8 vCPUs (AMD EPYC).", "r²SCAN+rVV10 single point of a molecule in the DFT code, with a search for lower electronic states, 2 runs (2 to 13 atoms): 14 to 30 s each on 8 vCPUs (AMD EPYC).", "search for a layer's weakest molecule with the learned potential PET-MAD and D3(BJ) (204 atoms): 87 s on 16 vCPUs (Intel Xeon).", "rev-vdW-DF2 single point, with a search for lower electronic states, 11 runs (108 to 216 atoms): 336 to 1,164 s each on 16 vCPUs (AMD EPYC, Intel Xeon).", "optB88-vdW single point, with a search for lower electronic states, 11 runs (108 to 216 atoms): 413 to 1,835 s each on 16 vCPUs (AMD EPYC, Intel Xeon).", "RPBE single point, with a search for lower electronic states, 11 runs (108 to 216 atoms): 437 to 1,509 s each on 16 vCPUs (AMD EPYC, Intel Xeon).", "rev-vdW-DF2 single point of a molecule in the DFT code, with a search for lower electronic states, 2 runs (2 to 13 atoms): 14 to 27 s each on 8 vCPUs (AMD EPYC).", "optB88-vdW single point of a molecule in the DFT code, with a search for lower electronic states, 2 runs (2 to 13 atoms): 14 to 19 s each on 8 vCPUs (AMD EPYC).", "RPBE single point of a molecule in the DFT code, with a search for lower electronic states, 2 runs (2 to 13 atoms): 7 to 9 s each on 8 vCPUs (AMD EPYC).", "r²SCAN+rVV10 single point, with a search for lower electronic states, 3 runs (108 to 204 atoms): 589 to 670 s each on 32 vCPUs (AMD EPYC)."]}